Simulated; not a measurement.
{"formula": "Hf3Pd2Zn", "space_group": "P4mm", "property": "optical response and colour of a metal", "method": {"name": "r²SCAN", "program": "dft", "known_error": "In our tests on 21 metals, its reflectance near 633 nm missed the measured one by 4 percentage points in the median, but by 19 to 28 in copper, TiN and AuAl₂, and in an earlier test by 38 in VN."}, "notes": ["The spectrum is that of independent particles, without local fields or spin–orbit coupling. The free electrons' damping isn't calculated, but taken as 0.1 eV. The transitions between bands are smeared by 0.1 eV, and their lifetimes, which would smooth peaks and dips, are left out.", "A reflectance is a flat surface's at normal incidence, and the colour is that of its mirror reflection in daylight. They and ε are means over polarisations. The film is free-standing and has that mean ε, and the sunlight is AM1.5G. The sphere is far smaller than the wavelength, and a value for a range is a mean over photon energy.", "These are the figures of the magnetic order that is given, and can change much with that order. The plasma energy and colour can be far off if the moments are false.", "The lowest plasmon is taken as the first energy at which ε₁ rises through zero with an ε₂ under 2, or under 5 if that zero is sharp. The strongest peak of energy loss can lie far higher. Over 8 eV ε₁ often grazes zero, so the plasmon can be many eV wide, and another zero could have counted. Its energy hasn't been tested against measurement.", "The remaining notes are on the crystal's structure and ground state.", "r²SCAN can give a metal moments that are too large, or that the real one lacks, and can choose the wrong order."], "caution": "The crystal's structure or ground state is in some doubt; see the notes after the results.", "values": {"unscreened_plasma_energy_of_free_electrons_eV": 3.18, "least_unscreened_plasma_energy_over_polarisations_eV": 2.35, "polarisation_of_plasmon_and_onset": "across c", "lowest_plasmon_eV": 13.18, "interband_onset_eV": null, "reflectance_percent": {"450 nm": 49, "550 nm": 49, "633 nm": 52, "650 nm": 52}, "permittivity_at_633_nm": {"ε1": 0.53, "ε2": 18}, "interband_ε2": {"0.5 eV": 69, "0.75 eV": 61, "1 eV": 42, "1.25 eV": 29, "1.5 eV": 25, "2 eV": 18, "3 eV": 15, "5 eV": 9.9}, "colour_CIELAB": {"L*": 76, "a*": 2, "b*": 1, "C*": 2}, "sunlight_absorbed_by_an_opaque_piece_percent": 43, "daylight_through_a_10_nm_film_percent": 27, "width_of_hyperbolic_range_eV": 0.0, "absorption_of_a_small_sphere_in_water_um2_per_um3": {"400 to 700 nm": 15, "700 to 1350 nm": 5.4}, "mean_interband_ε2_from_800_to_2500_nm": 44}, "structure": {"cell": {"a": 3.275, "c": 10.049}, "sites": [["Hf", "1a", 0, 0, 0], ["Hf", "1a", 0, 0, 0.3414], ["Hf", "1b", 0.5, 0.5, 0.5408], ["Pd", "1a", 0, 0, 0.7038], ["Pd", "1b", 0.5, 0.5, 0.167], ["Zn", "1b", 0.5, 0.5, 0.8364]], "relaxed_in": "r²SCAN", "starting_structure": "a calculated one from the Open Quantum Materials Database"}, "ground_state": {"method": "r²SCAN", "program": "dft", "energy_above_hull_meV_per_atom": 43, "magnetic_order": "ferromagnetic", "kind_of_order_is_decided_in_this_method": false}, "notes_on_the_results": {"notes": ["The free electrons' plasma energy is 3.18 eV (3.5 across c and 2.3 along c). The plasmon is given for light polarised across c, where the crystal conducts best. That polarisation's ε₁ first rises through zero at 0.51 eV, but with an ε₂ of 60 that is too damped to count as a plasmon. The lowest zero that is sharp, or has little loss, is the plasmon at 13.18 eV.", "Up to 8 eV, the mean ε₂ of the transitions between bands has local peaks of 72 at 0.4 eV and 11 at 5.3 eV. For light polarised across c, the ε₂ of the transitions between bands is already over 1 at 0.3 eV, the lowest energy that is looked at, so no onset is given. A clear window, in which it stays under 1 just above the plasmon, is looked for only where the plasmon lies under 5 eV.", "At 633 nm, by axis, ε is 2.0 + 18i across c and −2.5 + 18i along c. Depending on the polarisation, it reflects 50% across c and 55% along c, a contrast of 4 points by the unrounded values.", "The absorption of a small sphere of it in water has no strong, clear peak between 0.5 and 5 eV, but rises to 44 μm² per μm³ by 5 eV. The sphere's plasmon needs ε₁ near −3.5 and a small ε₂.", "From 3.73 eV to 4.49 eV, ε₁ is negative for one polarisation and positive for another, and that is the widest of several such stretches. But to count as hyperbolic it has to be larger in size than ε₂ in both, and no such range is 0.05 eV wide. Within that stretch it comes nearest at 3.92 eV, where ε is −1.4 + 10i across c and 0.80 + 8.3i along c.", "The remaining notes are on the crystal's structure and ground state.", "The magnetic order is undecided, since the lowest states are too close to rank with confidence."]}, "run_times": {"this_property": ["r²SCAN single point with independent-particle optics (6 atoms, 968 k-points, 484-point k-mesh for the optics, 123 bands, k·p interpolation between the k-points, spin-polarised): 2.4 min on 4 vCPUs (AMD EPYC)."]}}